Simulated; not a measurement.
{"formula": "Hf6RuSi2", "space_group": "P-62m", "property": "Mössbauer parameters", "of": {"nucleus": "99Ru"}, "method": {"name": "r²SCAN", "program": "dft", "known_error": "In our tests its isomer shifts missed 11 measured ones by 0.06 mm/s on average, of a range of 1.9."}, "notes": ["The parameters are for atoms at rest. Velocities are for the γ ray of 89.4 keV. The coupling is eQVzz, for the excited level's tabulated quadrupole moment Q of +231 mb (Stone, IAEA, INDC(NDS)-0833, 2021).", "The isomer shift is against Ru metal, from the density at the nucleus by a straight line that is fitted to the measured shifts of 11 sites. Four of those are complex ions, which we calculated in salts of our own choice. We haven't compared this nucleus's calculated couplings with measured ones.", "Spin–orbit coupling is left out, which can move the gradients at and beside Hf. In our tests it moved some heavy elements' by next to nothing, and Bi's in Bi₂Se₃ by over half."], "values": {"sites": {"Ru": {"isomer_shift_mm_per_s": 0.3, "quadrupole_coupling_mm_per_s": 1.3, "Vzz_1e21_V_per_m2": 16.8, "asymmetry": 0, "Vzz_axis": "along c"}}}, "structure": {"cell": {"a": 7.561, "c": 3.449}, "sites": [["Hf", "3f", 0.4082, 0, 0], ["Hf", "3g", 0.7397, 0, 0.5], ["Ru", "1a", 0, 0, 0], ["Si", "2d", "1/3", "2/3", 0.5]], "relaxed_in": "r²SCAN", "starting_structure": "a guess, made by putting other elements into a structure that a learned potential had relaxed, and scaling its cell"}, "ground_state": {"method": "r²SCAN", "program": "dft", "energy_above_hull_meV_per_atom": 161, "magnetic_order": "none"}, "notes_on_the_results": {"notes": ["By Löwdin's projections, Ru's d orbitals hold 7.41 electrons, and dxy + dx²−y² − (dxz + dyz)/2 − dz² is +0.03, with z along the axis of Vzz. These counts move charge from anions to cations, so they compare only between sites with like neighbours, and to about 0.03 electron. A positive imbalance makes Vzz more positive, but uneven p orbitals, which aren't counted, often outweigh it."]}, "run_times": {"this_property": ["r²SCAN single point with electric field gradients (9 atoms, 2,904 k-points): 31 s on 16 vCPUs (AMD EPYC).", "r²SCAN single point with electric field gradients (9 atoms, 1,458 k-points): 81 s on 4 vCPUs (AMD EPYC).", "r²SCAN single point (9 atoms, 686 k-points): 53 s on 4 vCPUs (AMD EPYC).", "Together these used 17 vCPU-minutes."]}}